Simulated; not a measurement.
{"formula": "KCaBr3", "space_group": "Cmcm", "property": "refractive index and optical absorption", "method": {"name": "r²SCAN+rVV10 by independent particles, moved to HSE06's gap, without excitons, local fields, phonons or spin–orbit coupling", "program": "dft", "known_error": "In our tests on 54 crystals with direct gaps over 1.2 eV, it missed the refractive index measured below the gap by 3% on average, while Abbe numbers were about a quarter too high, and absorption near the edge was often only half the measured."}, "notes": ["The onsets rest on HSE06's gap, which is too narrow in such halides, and leave out excitons, which lower a real edge and so take back part of that error. In our tests on five, that gap lay from 1.5 eV under the measured edge of absorption to 0.3 above it.", "Coordinates of k are in the reciprocal axes of the conventional cell.", "The remaining notes are on the crystal's structure and ground state.", "The gap of a halide in r²SCAN+rVV10 is typically 25 to 35% too narrow, by our tests."], "caution": "Some of these results are doubtful; see the notes after them.", "values": {"refractive_index_at_long_wavelengths": 1.74, "electronic_permittivity": 3.04, "refractive_index_at_589_nm": 1.77, "refractive_index_at_589_nm_by_polarisation": {"along a": 1.78, "along b": 1.77, "along c": 1.77}, "birefringence_at_long_wavelengths": 0.008, "birefringence_at_589_nm": 0.009, "abbe_number": 36, "onset_of_direct_absorption_at_1_per_μm_eV": 5.88, "onset_above_band_gap_eV": 0.09, "onset_of_direct_absorption_at_10_per_μm_eV": 6.56, "direct_absorption_at_589_nm_per_μm": 0, "efficiency_of_an_ideal_solar_cell_0.5_μm_thick_by_direct_absorption_percent": 0.0}, "structure": {"cell": {"a": 4.228, "b": 13.884, "c": 10.694}, "sites": [["K", "4c", 0, 0.252, 0.25], ["Ca", "4a", 0, 0, 0], ["Br", "4c", 0, 0.9287, 0.25], ["Br", "8f", 0, 0.3633, 0.5564]], "relaxed_in": "r²SCAN+rVV10", "starting_structure": "a calculated one from the Materials Project"}, "ground_state": {"method": "r²SCAN+rVV10", "program": "dft", "energy_above_hull_meV_per_atom": 0, "magnetic_order": "none"}, "notes_on_the_results": {"notes": ["Every transition is moved up by 0.61 eV, which makes the least direct gap 5.79 eV, as in HSE06. That is also its band gap.", "The transition across r²SCAN+rVV10's least direct gap, at the zone-boundary point k = (0, 1, 0), is weak: its Kane energy 2|p|²/m is 0.16 eV, as a mean over polarisations (0.41 along a, 0.00 along b and 0.06 along c). That is summed over the 2 transitions within about 0.03 eV of the lowest. The first transition at that point whose mean Kane energy is 1 eV or more lies 0.78 eV higher.", "Some polarisation reaches 1 per μm at 5.85 eV, and at 5.95 eV all of them do, a spread of 0.10 eV. By axis, it is first reached at 5.86 eV along a, 5.95 eV along b and 5.85 eV along c.", "Up to 13 eV, the mean ε₂, smoothed by 0.1 eV, has peaks of 4.9 at 7.2 eV and 5.3 at 9.0 eV.", "Spin–orbit coupling, which is left out, narrows the least direct gap by 0.13 eV, and may move the onsets by as much.", "The remaining notes are on the crystal's structure and ground state.", "Only estimates put some other structures of this formula higher, so one may still be lower. They rest partly on a stored DFT result in the DFT code's r²SCAN, shifted by a fit to the scale of the DFT code's r²SCAN+rVV10, and partly on a structure that a learned potential relaxed, and DFT didn't."]}, "run_times": {"this_property": ["HSE06 single point with band energies (10 atoms, 24 k-points, bands at 3 k-points): 9 s on 16 vCPUs (AMD EPYC).", "r²SCAN+rVV10 single point with independent-particle optics (10 atoms, 81 k-points, 105 bands, k·p interpolation between the k-points): 89 s on 4 vCPUs (Intel Xeon).", "r²SCAN+rVV10 single point with independent-particle optics (10 atoms, 81 k-points, 1 k-point for the optics, 41 empty bands): 36 s on 4 vCPUs (Intel Xeon).", "Together these used 11 vCPU-minutes."]}}